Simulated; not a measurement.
{"fragment": "SiHCl3", "formula": "SiHCl3", "face": "Ni(111)", "about": "Part of a network of reactions for the thermal atomic layer deposition of Ni on itself. The slab was cut from the crystal at rev-vdW-DF2's lattice (a = 3.497 Å), and is 6.1 Å thick, with its lowest 50% of atoms held. It's a magnet in rev-vdW-DF2, with up to 0.7 μB on an atom, and the learned potentials that proposed its structures take no spin. In rev-vdW-DF2's tests of this slab with Cl, CO and an adatom, a finer k-mesh than the energies' moved an energy of adsorption by up to 0.01 eV (0.8%), a wider cell (where the site was the same) by 0.007 eV (0.4%), and more held layers by 0.01 eV (0.6%), where the percentages are of those energies' mean size. r²SCAN+rVV10 makes the clean slab a stronger magnet than rev-vdW-DF2 does (0.81 μB an atom against 0.65), and can stand apart on it: counted from CH₄ and H₂, it puts a C atom 0.48 eV higher, against at most 0.13 on the pure metals without spin.", "method": "Plane-wave PAW DFT. rev-vdW-DF2 made the structures and vibrations, from starts that learned potentials proposed, and r²SCAN+rVV10, optB88-vdW and RPBE are single points on those structures. optB88-vdW is close kin to rev-vdW-DF2, so their agreement shows little, and RPBE has no dispersion, so it binds large fragments too weakly. A star marks what is adsorbed. Each fragment is alone in its cell on a clean face, where a film that grows is crowded and rough. Energies are electronic, with no zero-point energy unless they say so. The slab is Ni64, with its lowest 32 atoms held, in a cell of 0.85 nm² by 25 Å, with a dipole correction. Its k-mesh is 2×2 shifted for structures and 3×3 shifted for energies, which are extrapolated from a Gaussian smearing of 0.2 eV. Each energy had a search for lower electronic states. rev-vdW-DF2's also tested for a magnet, and the other methods have spin only where it found one. Free molecules and solids were relaxed in rev-vdW-DF2 too, in cells and meshes of their own, and each method has one cutoff for them and the slab. Atoms count as bonded within 1.22 times the sum of their covalent radii plus 0.1 Å, and hollows of different stacking aren't told apart. Wavenumbers are with the slab held still, so by the reduced mass the stretch of a bond to one of its atoms is too low, by up to about half where that atom is much the lighter.", "search": "The learned potential PET-MAD relaxed 112 starts, which were made by bringing the free molecule down onto the face, so a form that lies behind a barrier isn't among them. It then tried 64 changes to the lowest. Another learned potential relaxed 144 more starts. DFT relaxed 5 of the proposed structures.", "known_errors": ["Against 9 binding energies of H, O and small molecules on Ru, Rh and Ir, derived from measurements, the mean absolute error was 0.33 eV (29% of the mean size) in rev-vdW-DF2, 0.49 (43%) in r²SCAN+rVV10, 0.33 (29%) in optB88-vdW and 0.29 (25%) in RPBE. In rev-vdW-DF2, all of them were too strong. RPBE's error is mostly that of NH₃ and two alkanes, which it binds too weakly or not at all. In rev-vdW-DF2, 7 differences between them of over 0.2 eV (0.61 on average) were 25% off, and 100% had the right sign. So rev-vdW-DF2 missed our pass mark (0.2 eV and 25%, with differences under 50% off and 85% right in sign). Trends between faces are barely tested. No measured case had a halogen, a precursor or a large ligand, or was on Mo or a compound.", "A random 75 early fragments were searched again, about three times as hard and from another seed. In rev-vdW-DF2 that found a state over 0.1 eV lower (3% of a mean formation energy) in 6 of them, by at most 0.8 eV. The larger ones among them had had about 50 to 65 starts on PET-MAD, where later ones have 112."], "first_starts_that_became_something_else_on_PET-MAD": {"SiCl2* + Cl* + H*": 55, "SiCl* + 2 Cl* + H*": 15, "SiCl3* + H*": 1}, "adsorption_energy_eV": {"reaction": "SiHCl3(g) → SiHCl3*", "rev-vdW-DF2": -0.43, "r²SCAN+rVV10": -0.55, "optB88-vdW": -0.56, "RPBE": 0.34, "range": "0.90 eV, 191% of their mean size (0.13 eV without RPBE)", "signs": "differ, but only by RPBE's"}, "formation_energy_eV": {"reaction": "3 HCl(g) + SiH4(g) → SiHCl3* + 3 H2(g)", "rev-vdW-DF2": -2.85, "r²SCAN+rVV10": -3.08, "optB88-vdW": -3.05, "RPBE": -1.8, "range": "1.28 eV, 47% of their mean size (0.23 eV without RPBE)", "signs": "agree"}, "desorption": {"about": "Whole, by detailed balance with an ideal gas, assuming that every collision sticks with no barrier, on 15 sites a nm². It may react sooner. The adsorbate's atoms vibrate harmonically on a rigid slab, with imaginary modes and those under 50 cm⁻¹ raised to that, which understates the entropy of what is loosely bound.", "°C": [200, 300, 400], "rev-vdW-DF2_zero_point_change_on_adsorbing_eV": 0.01, "free_energy_of_adsorption_at_10_Pa_eV": {"rev-vdW-DF2": [0.76, 0.99, 1.22], "r²SCAN+rVV10": [0.64, 0.87, 1.1], "optB88-vdW": [0.63, 0.86, 1.09]}, "log10_rate_constant_per_s": {"rev-vdW-DF2": [11.9, 12.5, 12.9], "r²SCAN+rVV10": [10.6, 11.5, 12.0], "optB88-vdW": [10.6, 11.4, 11.9], "range": [1.3, 1.1, 1.0]}, "unbound_at_this_structure_or_too_weakly_bound_for_a_rate_in": ["RPBE"]}, "in_rev-vdW-DF2": {"bonded": "no bond to the slab", "bonds_to_the_slab_Å": "none, and the nearest contact is 3.23 Å", "own_bonds_Å": {"Cl1–Si2": 2.05, "Si2–H3": 1.48, "Si2–Cl4": 2.05, "Si2–Cl5": 2.05}, "bader_charge_e": -0.03, "bader_charges_e": {"Cl1": -0.74, "Si2": 2.8, "H3": -0.61, "Cl4": -0.74, "Cl5": -0.74}, "work_function_eV": {"clean": 5.33, "with_it": 4.59}, "moment_of_the_cell_μB": {"clean": 41.45, "with_it": 41.37}, "largest_move_of_a_slab_atom_Å": 0.01, "wavenumbers_cm-1": "14 15 16 34 34 39 162 162 232 464 555 555 756 757 2231", "structure_Å": "Cl1 0.00 0.00 3.23; Si2 1.67 -0.98 3.90; H3 1.67 -0.99 5.38; Cl4 3.34 -0.03 3.22; Cl5 1.65 -2.91 3.21"}, "doubts": ["Some of these results are doubtful; see the notes after them."], "notes_on_the_results": {"doubts": ["In DFT 3 of its 5 starts didn't stay whole, and the lowest of those became SiCl2* + Cl* + H*, so this minimum may be a high and short-lived one, whose energy is no guide to how strongly the face binds it."]}, "run_times": ["a search for a fragment's poses with the learned potential PET-MAD (69 atoms): 480 s on 16 vCPUs (AMD EPYC).", "relaxations with a learned potential, and not DFT (69 atoms): 16 s on one shared H100.", "rev-vdW-DF2 relaxation of a slab, 6 runs (64 to 69 atoms): 78 to 979 s each on 16 vCPUs (AMD EPYC, Intel Xeon).", "rev-vdW-DF2 single point on a slab, with a search for lower electronic states, 3 runs (64 to 69 atoms): 123 to 485 s each on 16 vCPUs (AMD EPYC, Intel Xeon).", "r²SCAN+rVV10 single point on a slab, with a search for lower electronic states, 2 runs (64 to 69 atoms): 375 to 859 s each on 16 vCPUs (AMD EPYC).", "optB88-vdW single point on a slab, with a search for lower electronic states, 2 runs (64 to 69 atoms): 463 to 676 s each on 16 vCPUs (Intel Xeon).", "RPBE single point on a slab, with a search for lower electronic states, 2 runs (64 to 69 atoms): 187 to 280 s each on 16 vCPUs (Intel Xeon).", "rev-vdW-DF2 force constants of an adsorbate by finite differences in the DFT code (69 atoms): 2,076 s on 16 vCPUs (Intel Xeon)."]}